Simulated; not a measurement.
{"formula": "CeY3(BO3)4", "space_group": "R32", "property": "magnetic ground state among collinear orders", "method": {"name": "r²SCAN+U (U = 1 eV on Ce)", "program": "dft", "known_error": "On oxides and halides of Ce and uranium we have tested it on only two measured magnets, which are too few to give its error."}, "notes": ["The moments are spins alone, and a site's is that within a sphere whose radius is about 0.4 of its atom's shortest bond.", "The electrons with a U may settle in several states, and this is the lowest that a search found in this cell. The moment on Ce is the spin alone, without the orbital moment, which opposes the spin and is usually larger.", "In our tests on UO₂, CeO₂ and CeF₃, the gap in r²SCAN+U was about 1 to 3 eV too narrow (against the measured gaps in Chen and Kaltsoyannis, J. Phys. Chem. C 126, 11426, 2022; Lukens et al., Chemical Science, 2023; and Itoh et al., Journal of Luminescence, 2009)."], "caution": "Some of these results are doubtful; see the notes after them.", "structure": {"cell": {"a": 10.126, "c": 8.53}, "sites": [["Ce", "3a", 0, 0, 0], ["Y", "9d", 0.5371, 0, 0], ["B", "3b", 0, 0, 0.5], ["B", "9e", 0.4614, 0, 0.5], ["O", "9e", 0.5967, 0, 0.5], ["O", "9e", 0.8644, 0, 0.5], ["O", "18f", 0.006, 0.2011, 0.1719]], "relaxed_in": "r²SCAN+U (U = 1 eV on Ce)", "starting_structure": "a calculated one from the Alexandria database"}, "values": {"magnetic_order": "ferromagnetic", "kind_of_order_is_decided_in_this_method": false, "net_moment_μB_per_formula_unit": 1.0, "magnetisation_T": 0.046, "site_moments_μB": {"Ce": 0.96}, "list_of_orders": [{"order": "spins opposed in 1/3 of the Ce–Ce pairs at 6.50 Å", "energy_meV_per_magnetic_atom": 0.0}, {"order": "parallel spins", "energy_meV_per_magnetic_atom": 0}, {"order": "spins opposed in 2/3 of the Ce–Ce pairs at 6.50 Å", "energy_meV_per_magnetic_atom": 0.0}, {"order": "spins opposed in all of the Ce–Ce pairs at 6.50 Å", "energy_meV_per_magnetic_atom": 0.1}]}, "ground_state": {"method": "r²SCAN+U", "program": "dft", "energy_above_hull_meV_per_atom": 48}, "notes_on_the_results": {"notes": ["By their coarse meshes of k-points, the list's energies can be several meV off.", "The lowest orders that were compared lie within 1 meV per magnetic atom of each other, so in this method the crystal would order only below about 10 K, if at all, unless other pairs of spins couple more strongly.", "The magnetic order is undecided, since the lowest states are too close to rank with confidence. One of them has opposed spins and no net moment, and the values are for another.", "This is the lowest state found from five collinear starts. The list's distances and energies, per Ce, are from rougher runs with fewer k-points, on the structure relaxed from parallel spins. With the full k-points, and relaxed only where that promised a gain, the best other state lies within 0.1 meV per Ce of it. The list leaves out the state without moments, which lies at +981."]}}